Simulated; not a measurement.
{"formula": "CaF2", "space_group": "Fm-3m", "property": "sound speeds, the Debye temperature, and rough estimates of the thermal conductivity", "method": {"name": "Christoffel's equation for sound, starting from the crystal as relaxed in r²SCAN", "program": "VASP 6.6.1", "run_in": "r²SCAN", "by_quantity": ["Debye temperature, longitudinal speed of sound, transverse speed of sound: r²SCAN, from the elastic constants"], "in_general": "The elastic constants, from strained cells in the ground state's own method, give the speeds and the Debye temperature. Cahill's model gives the conductivity of a glass, and Slack's formula a rough one for the crystal, with no scattering calculated and the anharmonicity guessed from Poisson's ratio. In our test on 51 measured crystals, with r²SCAN's elastic constants, Slack's was typically off by a factor of 2.6, either way. The ground state's own program gives the stresses. Our own scripts fit the elastic constants to them, and apply the published formulas."}, "structure": {"cell": {"a": 5.435}, "sites": [["Ca", "4a", 0, 0, 0], ["F", "8c", 0.25, 0.25, 0.25]], "relaxed_in": "r²SCAN", "starting_structure": "a measured one from the Crystallography Open Database"}, "values": {"longitudinal_sound_speed_of_a_polycrystal_in_km/s": 6.79, "shear_sound_speed_of_a_polycrystal_in_km/s": 3.71, "Debye_mean_of_the_sound_speeds_in_km/s": 4.11, "highest_sound_speed_in_any_direction_in_km/s": 7.31, "lowest_sound_speed_in_any_direction_in_km/s": 3.32, "acoustic_impedance_of_a_polycrystal_in_MRayl": 21.9, "Debye_temperature_from_the_elastic_constants_in_K": 516, "least_lattice_thermal_conductivity_at_300_K_by_Cahill's_model_in_W/(m_K)": 1.16, "lattice_thermal_conductivity_at_300_K_by_Slack's_formula_in_W/(m_K)": 14.8}, "notes_on_the_results": {"notes": ["Sound, from the elastic constants by VASP's r²SCAN: in a polycrystal 6.79 km/s lengthwise and 3.71 in shear, from a bulk modulus of 89.8 GPa, a shear modulus of 44.5 GPa and a density of 3.23 g/cm³. Its acoustic impedance is 21.9 MRayl.", "The three waves' speeds in km/s are 7.31, 3.32 and 3.32 along a. Over all directions they range from 3.32 to 7.31.", "Debye temperature: 516 K, from a mean speed of 4.11 km/s, which is over the single crystal's directions and weights the slowest waves most.", "Cahill's model gives 1.16 W/(m K) at 300 K for the conductivity that its lattice would have as a glass, which is roughly the least that it could have.", "Slack's formula gives 15 W/(m K) at 300 K, for 3 atoms in the primitive cell and a Grüneisen parameter of 1.70, which is only guessed from Poisson's ratio, 0.29. No scattering of phonons was calculated."]}, "run_times": {"this_calculation": ["The learned potential PET-OMat, finite-difference Hessian to precondition DFT's relaxation, 2 runs (3 atoms): 9 s each on 4 vCPUs (AMD EPYC).", "VASP, r²SCAN relaxation in a fixed cell for the elastic constants, 2 runs (3 atoms, 432 k-points, 2 steps): 38 to 40 s each on 4 vCPUs (AMD EPYC).", "Together these used 6.4 vCPU-minutes."]}}